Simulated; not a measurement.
{"series": "on several surfaces: first SiCl₄ binds at X–H and loses Cl as HCl; and in this step the grafted group loses Cl as HCl to another X–H", "what_changes": "the surface", "about": "These values are gathered from the members' own records, and the series may have further members that aren't given here. A pair of members is compared in the methods that have both. The methods disagree on it if two put it in opposite orders, each by more than any stated margin, and it's otherwise too close to tell if one is within that margin. Signs are counted likewise. A percentage is null where the mean size is within the margin. Agreement between methods doesn't show that they're right.", "quantities": [{"quantity": "the barrier from the lowest earlier minimum on the surface to the saddle, in eV", "methods_and_checks": ["Plane-wave PAW DFT on slabs in VASP 6.6.1, with no zero-point terms. A learned potential proposed the structures, r²SCAN+rVV10 converged them, and any other method is a single point on those. This sort of step missed our check against measurements. Against 4 measured apparent activation energies, of silanes with silica's OH and of water with Al–CH₃, with zero-point terms added, r²SCAN+rVV10 was off by 0.27 eV on average (31% of their mean size), and too low in 2. On the same structures the error was 0.26 eV (30%) in HSE06-D3(BJ), 0.28 eV (33%) in rev-vdW-DF2, 0.48 eV (56%) in RPBE. Of 5 differences over 0.3 eV between those cases, r²SCAN+rVV10 had the right sign in 3, and was off by 0.45 eV (55%) on average. One reference was measured in supercritical CO₂, and one is our slope through two measured rates. No barrier of a metal precursor, or on a nitride, was checked. As a rough test of energies, one molecule's ligand exchanges in r²SCAN+rVV10 released this share of a whole cycle's measured heat, which includes the film's condensation: 72% for Al₂O₃. These checks, and any counts of repeated searches, are from calculations in our DFT code, another code. On our DFT code's structures for 81 cases, VASP's barriers and energies differed from that code's by a mean 0.016 eV in r²SCAN+rVV10 (1.4% of their mean size), by 0.009 eV or less in HSE06-D3(BJ) and RPBE (under 1%), and by 0.031 eV in rev-vdW-DF2 (3%). In the 38 quickest of 64 cases that were repeated whole, r²SCAN+rVV10's values differed by a median 0.013 eV (1%). But three of those searches ended with another path or site, and had values up to fourfold, or 1.5 eV, apart. RPBE has no dispersion term, so can put a state that dispersion binds, as it does a large adsorbed molecule, far too high. The methods' agreement is therefore also counted without it."], "members": [{"member": "hydroxylated monoclinic HfO₂(-111), with 2.3 terminal OH and 2.3 bridging OH per nm²", "note": "Its own record lists a doubt. Its largest rise ends at a product far above its lowest. Its saddle is very loose, or another motion's.", "r²SCAN+rVV10": 1.29, "HSE06-D3(BJ)": 1.3, "rev-vdW-DF2": 1.13, "RPBE": 0.86}, {"member": "hydroxylated monoclinic HfO₂(001), with 7.6 bridging OH per nm²", "note": "Its own record lists a doubt.", "r²SCAN+rVV10": 0.91, "HSE06-D3(BJ)": 0.95, "rev-vdW-DF2": 0.82, "RPBE": 0.86}], "agreement": {"margin": 0.03, "all methods but RPBE": {"on_each_member's_sign": {"agree": 2, "disagree": 0}, "on_each_pair's_order": {"agree": 1, "disagree": 0}}, "all methods": {"on_each_member's_sign": {"agree": 2, "disagree": 0}, "on_each_pair's_order": {"agree": 0, "disagree": 0, "too_close_to_tell": 1}}, "HSE06-D3(BJ) against r²SCAN+rVV10": {"on_each_member's_sign": {"agree": 2, "disagree": 0}, "on_each_pair's_order": {"agree": 1, "disagree": 0}, "mean_difference": 0.025, "mean_absolute_difference_as_percent_of_the_mean_size": 2.3, "mean_absolute_difference_in_changes_between_members_as_percent_of_their_mean_size": 7.9}, "rev-vdW-DF2 against r²SCAN+rVV10": {"on_each_member's_sign": {"agree": 2, "disagree": 0}, "on_each_pair's_order": {"agree": 1, "disagree": 0}, "mean_difference": -0.125, "mean_absolute_difference_as_percent_of_the_mean_size": 11.4, "mean_absolute_difference_in_changes_between_members_as_percent_of_their_mean_size": 18.4}, "RPBE against r²SCAN+rVV10": {"on_each_member's_sign": {"agree": 2, "disagree": 0}, "on_each_pair's_order": {"agree": 0, "disagree": 0, "too_close_to_tell": 1}, "mean_difference": -0.24, "mean_absolute_difference_as_percent_of_the_mean_size": 21.8, "mean_absolute_difference_in_changes_between_members_as_percent_of_their_mean_size": 100.0}}}, {"quantity": "the largest rise on the whole way from the reactants to the products, any desorption included, in eV", "methods_and_checks": ["Plane-wave PAW DFT on slabs in VASP 6.6.1, with no zero-point terms. A learned potential proposed the structures, r²SCAN+rVV10 converged them, and any other method is a single point on those. This sort of step missed our check against measurements. Against 4 measured apparent activation energies, of silanes with silica's OH and of water with Al–CH₃, with zero-point terms added, r²SCAN+rVV10 was off by 0.27 eV on average (31% of their mean size), and too low in 2. On the same structures the error was 0.26 eV (30%) in HSE06-D3(BJ), 0.28 eV (33%) in rev-vdW-DF2, 0.48 eV (56%) in RPBE. Of 5 differences over 0.3 eV between those cases, r²SCAN+rVV10 had the right sign in 3, and was off by 0.45 eV (55%) on average. One reference was measured in supercritical CO₂, and one is our slope through two measured rates. No barrier of a metal precursor, or on a nitride, was checked. As a rough test of energies, one molecule's ligand exchanges in r²SCAN+rVV10 released this share of a whole cycle's measured heat, which includes the film's condensation: 72% for Al₂O₃. These checks, and any counts of repeated searches, are from calculations in our DFT code, another code. On our DFT code's structures for 81 cases, VASP's barriers and energies differed from that code's by a mean 0.016 eV in r²SCAN+rVV10 (1.4% of their mean size), by 0.009 eV or less in HSE06-D3(BJ) and RPBE (under 1%), and by 0.031 eV in rev-vdW-DF2 (3%). In the 38 quickest of 64 cases that were repeated whole, r²SCAN+rVV10's values differed by a median 0.013 eV (1%). But three of those searches ended with another path or site, and had values up to fourfold, or 1.5 eV, apart. RPBE has no dispersion term, so can put a state that dispersion binds, as it does a large adsorbed molecule, far too high. The methods' agreement is therefore also counted without it."], "members": [{"member": "hydroxylated monoclinic HfO₂(-111), with 2.3 terminal OH and 2.3 bridging OH per nm²", "note": "Its own record lists a doubt. Its largest rise ends at a product far above its lowest.", "r²SCAN+rVV10": 1.64, "HSE06-D3(BJ)": 1.67, "rev-vdW-DF2": 1.42, "RPBE": 0.86}, {"member": "hydroxylated monoclinic HfO₂(001), with 7.6 bridging OH per nm²", "note": "Its own record lists a doubt.", "r²SCAN+rVV10": 1.11, "HSE06-D3(BJ)": 1.1, "rev-vdW-DF2": 0.93, "RPBE": 0.86}], "agreement": {"margin": 0.03, "all methods but RPBE": {"on_each_member's_sign": {"agree": 2, "disagree": 0}, "on_each_pair's_order": {"agree": 1, "disagree": 0}}, "all methods": {"on_each_member's_sign": {"agree": 2, "disagree": 0}, "on_each_pair's_order": {"agree": 0, "disagree": 0, "too_close_to_tell": 1}}, "HSE06-D3(BJ) against r²SCAN+rVV10": {"on_each_member's_sign": {"agree": 2, "disagree": 0}, "on_each_pair's_order": {"agree": 1, "disagree": 0}, "mean_difference": 0.01, "mean_absolute_difference_as_percent_of_the_mean_size": 1.5, "mean_absolute_difference_in_changes_between_members_as_percent_of_their_mean_size": 7.5}, "rev-vdW-DF2 against r²SCAN+rVV10": {"on_each_member's_sign": {"agree": 2, "disagree": 0}, "on_each_pair's_order": {"agree": 1, "disagree": 0}, "mean_difference": -0.2, "mean_absolute_difference_as_percent_of_the_mean_size": 14.5, "mean_absolute_difference_in_changes_between_members_as_percent_of_their_mean_size": 7.5}, "RPBE against r²SCAN+rVV10": {"on_each_member's_sign": {"agree": 2, "disagree": 0}, "on_each_pair's_order": {"agree": 0, "disagree": 0, "too_close_to_tell": 1}, "mean_difference": -0.515, "mean_absolute_difference_as_percent_of_the_mean_size": 37.5, "mean_absolute_difference_in_changes_between_members_as_percent_of_their_mean_size": 100.0}}}, {"quantity": "the reaction energy, in eV", "methods_and_checks": ["Plane-wave PAW DFT on slabs in VASP 6.6.1, with no zero-point terms. A learned potential proposed the structures, r²SCAN+rVV10 converged them, and any other method is a single point on those. This sort of step missed our check against measurements. Against 4 measured apparent activation energies, of silanes with silica's OH and of water with Al–CH₃, with zero-point terms added, r²SCAN+rVV10 was off by 0.27 eV on average (31% of their mean size), and too low in 2. On the same structures the error was 0.26 eV (30%) in HSE06-D3(BJ), 0.28 eV (33%) in rev-vdW-DF2, 0.48 eV (56%) in RPBE. Of 5 differences over 0.3 eV between those cases, r²SCAN+rVV10 had the right sign in 3, and was off by 0.45 eV (55%) on average. One reference was measured in supercritical CO₂, and one is our slope through two measured rates. No barrier of a metal precursor, or on a nitride, was checked. As a rough test of energies, one molecule's ligand exchanges in r²SCAN+rVV10 released this share of a whole cycle's measured heat, which includes the film's condensation: 72% for Al₂O₃. These checks, and any counts of repeated searches, are from calculations in our DFT code, another code. On our DFT code's structures for 81 cases, VASP's barriers and energies differed from that code's by a mean 0.016 eV in r²SCAN+rVV10 (1.4% of their mean size), by 0.009 eV or less in HSE06-D3(BJ) and RPBE (under 1%), and by 0.031 eV in rev-vdW-DF2 (3%). In the 38 quickest of 64 cases that were repeated whole, r²SCAN+rVV10's values differed by a median 0.013 eV (1%). But three of those searches ended with another path or site, and had values up to fourfold, or 1.5 eV, apart. RPBE has no dispersion term, so can put a state that dispersion binds, as it does a large adsorbed molecule, far too high. The methods' agreement is therefore also counted without it."], "members": [{"member": "hydroxylated monoclinic HfO₂(-111), with 2.3 terminal OH and 2.3 bridging OH per nm²", "note": "Its own record lists a doubt. Its largest rise ends at a product far above its lowest.", "r²SCAN+rVV10": 0.82, "HSE06-D3(BJ)": 0.84, "rev-vdW-DF2": 0.7, "RPBE": -0.06}, {"member": "hydroxylated monoclinic HfO₂(001), with 7.6 bridging OH per nm²", "note": "Its own record lists a doubt.", "r²SCAN+rVV10": 0.38, "HSE06-D3(BJ)": 0.37, "rev-vdW-DF2": 0.35, "RPBE": -0.23}], "agreement": {"margin": 0.03, "all methods but RPBE": {"on_each_member's_sign": {"agree": 2, "disagree": 0}, "on_each_pair's_order": {"agree": 1, "disagree": 0}}, "all methods": {"on_each_member's_sign": {"agree": 0, "disagree": 2}, "on_each_pair's_order": {"agree": 1, "disagree": 0}}, "HSE06-D3(BJ) against r²SCAN+rVV10": {"on_each_member's_sign": {"agree": 2, "disagree": 0}, "on_each_pair's_order": {"agree": 1, "disagree": 0}, "mean_difference": 0.005, "mean_absolute_difference_as_percent_of_the_mean_size": 2.5, "mean_absolute_difference_in_changes_between_members_as_percent_of_their_mean_size": 6.8}, "rev-vdW-DF2 against r²SCAN+rVV10": {"on_each_member's_sign": {"agree": 2, "disagree": 0}, "on_each_pair's_order": {"agree": 1, "disagree": 0}, "mean_difference": -0.075, "mean_absolute_difference_as_percent_of_the_mean_size": 12.5, "mean_absolute_difference_in_changes_between_members_as_percent_of_their_mean_size": 20.5}, "RPBE against r²SCAN+rVV10": {"on_each_member's_sign": {"agree": 0, "disagree": 2}, "on_each_pair's_order": {"agree": 1, "disagree": 0}, "mean_difference": -0.745, "mean_absolute_difference_as_percent_of_the_mean_size": 124.2, "mean_absolute_difference_in_changes_between_members_as_percent_of_their_mean_size": 61.4}}}]}